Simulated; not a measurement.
{"formula": "W6MoCr", "space_group": "P4/mmm", "property": "Bader charges", "method": {"name": "r²SCAN, with Bader's analysis of the density", "program": "our DFT code", "known_error": "In our tests on over 100 crystals, our DFT code's and VASP's mean charges of an element differed by 0.01 e in the median, and by about 0.3 e at most, in perchlorates, where our DFT code's match a calculation with all the electrons."}, "notes": ["Sites are numbered by element in the order of the structure's list, and are given only where an element's atoms differ by 0.05 e or more.", "A Bader charge is not an oxidation state: in a salt it's usually smaller, and in an alloy it also counts how the atoms share the space.", "Our own script averages the atoms' charges, and gives any maximum of the density on a bond between two like atoms of a non-metal or metalloid to those atoms.", "Electrons between the atoms, as in an electride, count as an atom's unless the density has a maximum there.", "The values leave out spin–orbit coupling.", "The remaining notes are on the crystal's structure and ground state.", "r²SCAN puts the magnetic metals Cr, Fe and Co too low in energy beside many of their compounds, so one that has been made can seem unstable, most of all where that element is among its competing phases."], "structure": {"cell": {"a": 4.43, "c": 6.269}, "sites": [["W", "1a", 0, 0, 0], ["W", "1d", 0.5, 0.5, 0.5], ["W", "4i", 0, 0.5, 0.2462], ["Mo", "1b", 0, 0, 0.5], ["Cr", "1c", 0.5, 0.5, 0]], "relaxed_in": "r²SCAN", "starting_structure": "a calculated one from the Open Quantum Materials Database"}, "values": {"mean_charges_e": {"W": -0.1, "Mo": 0.18, "Cr": 0.41}, "charges_of_unlike_sites_e": {"W1": -0.2, "W2": -0.17, "W3": -0.05}, "mean_basin_volumes_Å3": {"W": 16.3, "Mo": 14.4, "Cr": 11.0}}, "ground_state": {"method": "r²SCAN", "program": "our DFT code", "energy_above_hull_meV_per_atom": 73, "magnetic_order": "none"}, "run_times": {"this_property": ["Our DFT code, r²SCAN single point with Bader charges (8 atoms, 720 k-points): 43 s on 4 vCPUs (AMD EPYC)."]}}